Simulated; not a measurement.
{"formula": "CaCoP", "space_group": "P2_13", "property": "plasma frequency and Fermi velocity", "method": {"name": "r²SCAN", "program": "The DFT code and BoltzTraP2 26.3.1", "known_error": "In our tests on 28 metals, its plasma frequencies missed the measured ones by 13% in the median and were mostly too high, most of all in the magnets Fe and FeSn, at 1.7 and 2.6 times the measured."}, "notes": ["BoltzTraP2 interpolated the bands from 152 irreducible k-points. The sums over the Fermi surface are at 300 K, without spin–orbit coupling. The plasma frequency is Drude's, unscreened. All electrons are taken to have one mean free path λ, which isn't calculated. Correlations that make electrons heavier are left out.", "The remaining notes are on the crystal's structure and ground state.", "r²SCAN puts the magnetic metals Cr, Fe and Co too low in energy beside many of their compounds, so one that has been made can seem unstable, most of all where that element is among its competing phases."], "caution": "The crystal's structure or ground state is in some doubt; see the notes after the results.", "structure": {"cell": {"a": 5.927}, "sites": [["Ca", "4a", 0.1226, 0.1226, 0.1226], ["Co", "4a", 0.4092, 0.4092, 0.4092], ["P", "4a", 0.8375, 0.8375, 0.8375]], "relaxed_in": "r²SCAN", "starting_structure": "a calculated one from the Open Quantum Materials Database"}, "values": {"plasma_frequency_eV": 2.25, "rms_fermi_velocity_1e5_m_per_s": 3.57, "resistivity_times_mean_free_path_1e-16_ohm_m2": 35.0}, "ground_state": {"method": "r²SCAN", "program": "dft", "energy_above_hull_meV_per_atom": 111, "magnetic_order": "none"}, "notes_on_the_results": {"notes": ["On their own k-mesh, these sums have 0.26 states per eV and atom at the Fermi level.", "The remaining notes are on the crystal's structure and ground state.", "Another structure of this formula, one from Alexandria in space group P4/nmm, lies 23 meV per atom below the crystal."]}, "run_times": {"this_property": ["r²SCAN single point with band energies, 2 runs (12 atoms, 250 k-points): 20 s (bands at 35 k-points) and 26 s (bands at 69 k-points) on 4 vCPUs (AMD EPYC).", "r²SCAN single point with band energies, 3 runs (12 atoms, 250 k-points): from 14 s (bands at 152 k-points) to 29 s (bands at 320 k-points) on 16 vCPUs, summing to 70 s.", "BoltzTraP2, band interpolation and Boltzmann transport, 3 runs (12 atoms, 6 bands): from 3 s (35 irreducible k-points) to 3 s (152 irreducible k-points) on 4 vCPUs (AMD EPYC), summing to 9 s.", "Together these used 22 vCPU-minutes."]}}